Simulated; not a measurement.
{"formula": "BaAcO2Br", "space_group": "I4mm", "property": "band gap", "method": {"name": "HSE06, without phonons or spin–orbit coupling, but for the values that name the coupling", "program": "dft", "known_error": "In our tests on crystals other than halides to which it gave 4 to 6 eV, HSE06 missed 14 measured band gaps by 0.4 eV on average, nearly always too narrow, and 28 edges of absorption by as much, either way."}, "notes": ["HSE06's band edges were sought on its k-mesh, at points where the ground state's bands lie at or near their edges, and where its own levels pointed to a narrower gap. So a place that symmetry doesn't fix is usually taken from those bands, and is only rough.", "The change that spin–orbit coupling makes to the gap is from HSE06 made self-consistent with it.", "Coordinates of k are in the reciprocal axes of the conventional cell."], "structure": {"cell": {"a": 4.261, "c": 13.604}, "sites": [["Ba", "2a", 0, 0, 0], ["Ac", "2a", 0, 0, 0.3175], ["O", "4b", 0, 0.5, 0.3971], ["Br", "2a", 0, 0, 0.659]], "relaxed_in": "r²SCAN+rVV10", "starting_structure": "a calculated one from the Alexandria database"}, "values": {"band_gap_eV": 4.23, "gap_type": "indirect", "valence_top_at": "near k = (0.31, 0.31, 0)", "conduction_bottom_at": "Γ", "least_direct_gap_eV": 4.46, "least_direct_gap_at": "Γ", "band_gap_with_spin_orbit_eV": 4.2, "least_direct_gap_with_spin_orbit_eV": 4.35}, "ground_state": {"method": "r²SCAN+rVV10", "program": "dft", "energy_above_hull_meV_per_atom": 35, "band_gap_eV": 3.49, "band_gap_with_spin_orbit_eV": 3.46, "magnetic_order": "none"}, "run_times": {"this_property": ["HSE06 single point with band energies, 2 runs (5 atoms): 14 s (32 k-points, bands at 1 k-point) and 15 s (75 k-points, bands at 4 k-points) on 16 vCPUs (Intel Xeon).", "HSE06+SOC single point with band energies (5 atoms, 32 k-points, bands at 1 k-point): 81 s on 16 vCPUs (AMD EPYC).", "Together these used 29 vCPU-minutes."]}}